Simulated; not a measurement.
{"material": "Pd(111) on TiO₂-ended BaTiO₃(001) (cubic perovskite structure)", "family": "metal films on oxides and halides", "design": {"metal": "Pd(111)", "substrate": "BaTiO3(001):TiO2"}, "interface": "Pd(111) on TiO₂-ended BaTiO₃(001) (cubic perovskite structure)", "metal_structure": "fcc", "model": "A clean film on a clean face, at 0 K. It is strained to a common cell with at least six of its atoms to a layer, and never to a smaller one or a multiple of that, even where the two lattices match, so it usually meets the face at many different sites. The work of adhesion is the work to part them, or twice the metal's surface energy if that is less. The contact angle follows from it by the Young–Dupré equation.", "method": "r²SCAN+rVV10 with PAW at 450 eV, in the DFT code. The learned potential PET-MAD searched for the face's reconstruction and the film's placing, and DFT relaxed the lowest that it found, with the ceramic's lower half held and the film's outer layers rigid. There is no dipole correction. Each material's crystal and surface energy, and an insulator's band edges, were calculated once beforehand, and aren't among this design's timed runs.", "check_against_measurements": {"summary": "The work of adhesion was compared with published wetting, mostly read at second hand (Harding 1970, Ogino 1973, Li 1992, Gladkikh 2015, and others). Nearly all is of liquid drops, whose works were divided by 0.78, the median ratio of the liquids' measured tensions to the calculated surface energies. On 46 pairs, changes were 0.73 J/m² off, against 0.84 for predicting none, but changes of substrate alone were no better than predicting none, and Fe, Co and Ni on silica came out about 1 J/m² too low. So the least change is supported only for a change of metal. A single contact angle, fitted to all pairs, does better, at 0.60. Pairs that reacted in the laboratory were left out, though some are allowed here, such as Ti on MgO. The angle was not scored, and the height and the barrier are unchecked. Three pairs that were found later, on Y₂O₃ and BaTiO₃, were missed by 0.4 to 0.6 J/m², and leave those figures nearly as they are. Only 16 of the listed crystals were compared, so the rest are unchecked, as are films of Sb, Bi and compounds.", "properties": {"work of adhesion": {"bar": "missed, with an error in a change of 0.73 J/m² where at most 0.45 was allowed, and 73% of signs right where 80% were needed", "least_change_taken_as_resolved": "0.8 J/m²"}}, "failed": {"a work of adhesion's change between two substrates": "an error in a change of 0.68 J/m², against a bar of 0.45 and 0.60 for predicting no change"}}, "warnings": ["A barrier below about 1 eV may be no barrier at all, since r²SCAN's Fermi level stops near its own conduction edge, which lies up to 0.8 eV below HSE06's.", "There is no Hubbard U, and no spin unless the metal is a magnet, so electrons that pass to the oxide's cations are poorly described."], "work_of_adhesion_J_per_m2": 1.49, "work_to_part_J_per_m2": 1.49, "work_to_part_before_sides_relax_J_per_m2": 1.68, "work_to_part_by_PET_MAD_J_per_m2": 1.02, "contact_angle_degrees": 102, "metal_surface_energy_J_per_m2": 1.89, "ceramic_surface_energy_mean_of_both_faces_J_per_m2": 1.28, "first_layer_above_highest_ceramic_atom_angstrom": 2.21, "first_layer_to_nearest_ceramic_atom": {"Pd–Ba": {"least_angstrom": 4.26, "mean_angstrom": 4.5}, "Pd–O": {"least_angstrom": 2.23, "mean_angstrom": 2.45}, "Pd–Ti": {"least_angstrom": 2.55, "mean_angstrom": 2.83}}, "in_the_top_angstrom_of_a_cell_of_the_bare_face": "2 O and 1 Ti", "area_angstrom2": 79.3, "film_principal_strains": [0.0233, -0.0153], "angle_as_laid_between_film_shortest_in_plane_bond_and_face_shortest_repeat_degrees": 14.0, "k_mesh": [5, 2, 1], "electron_barrier_with_HSE06_edges_eV": 0.5, "ceramic_HSE06_gap_on_its_mesh_eV": 3.25, "barrier_range_over_the_middle_atoms_eV": 0.47, "barrier_definition": "The bulk's HSE06 conduction edge, lined up on the electrostatic potential at the slab's middle atoms, less the slab's r²SCAN+rVV10 Fermi level. The range is the span of those atoms' line-ups. That span is between single sites of a thin, relaxed slab, and isn't the mean's error. In 173 test designs the innermost atoms alone moved the mean by at most about 0.25 eV.", "bulk_HSE06_and_r2SCAN_edges_seconds_on_16_CPUs": 14, "structure_relaxed_by_PET_MAD": {"cell_angstrom": [[3.982, 3.982, 0.0], [-7.965, 11.947, 0.0], [0.0, 0.0, 30.017]], "elements": ["Ba", "Ba", "Ba", "Ba", "Ba", "O", "O", "O", "O", "O", "Ti", "Ti", "Ti", "Ti", "Ti", "O", "O", "O", "O", "O", "O", "O", "O", "O", "O", "Ba", "Ba", "Ba", "Ba", "Ba", "O", "O", "O", "O", "O", "Ti", "Ti", "Ti", "Ti", "Ti", "O", "O", "O", "O", "O", "O", "O", "O", "O", "O", "Ba", "Ba", "Ba", "Ba", "Ba", "O", "O", "O", "O", "O", "Ti", "Ti", "Ti", "Ti", "Ti", "O", "O", "O", "O", "O", "O", "O", "O", "O", "O", "Pd", "Pd", "Pd", "Pd", "Pd", "Pd", "Pd", "Pd", "Pd", "Pd", "Pd", "Pd", "Pd", "Pd", "Pd", "Pd", "Pd", "Pd", "Pd", "Pd", "Pd", "Pd", "Pd", "Pd", "Pd", "Pd", "Pd", "Pd", "Pd", "Pd", "Pd", "Pd", "Pd", "Pd", "Pd", "Pd", "Pd", "Pd", "Pd", "Pd", "Pd", "Pd", "Pd", "Pd", "Pd", "Pd", "Pd", "Pd"], "positions_angstrom": [[-3.976, 7.972, 5.522], [-3.976, 11.954, 5.522], [0.006, 0.007, 5.522], [0.006, 3.989, 5.522], [0.006, 7.972, 5.522], [-1.995, 9.952, 5.5], [-5.978, 9.952, 5.5], [1.987, 1.987, 5.5], [1.987, 5.97, 5.5], [-1.995, 5.97, 5.5], [-1.978, 9.97, 7.386], [-5.96, 9.97, 7.386], [2.004, 2.006, 7.386], [2.004, 5.988, 7.386], [-1.978, 5.988, 7.386], [-3.99, 9.952, 7.413], [-3.99, 13.934, 7.413], [-0.008, 1.987, 7.413], [-0.008, 5.969, 7.413], [-0.008, 9.952, 7.413], [-1.995, 7.957, 7.413], [-1.995, 11.939, 7.413], [-5.978, 11.939, 7.413], [1.987, 3.974, 7.413], [-1.995, 3.974, 7.413], [-3.982, 7.965, 9.457], [-3.982, 11.947, 9.457], [0.0, 0.0, 9.457], [0.0, 3.982, 9.457], [0.0, 7.965, 9.457], [-1.991, 9.956, 9.457], [-5.974, 9.956, 9.457], [1.991, 1.991, 9.457], [1.991, 5.974, 9.457], [-1.991, 5.974, 9.457], [-1.919, 9.896, 11.399], [-5.915, 9.889, 11.396], [2.042, 1.925, 11.394], [2.041, 5.903, 11.413], [-1.933, 5.91, 11.421], [-4.032, 9.992, 11.459], [-4.035, 13.958, 11.454], [-0.044, 2.016, 11.449], [-0.041, 6.002, 11.463], [-4.028, 6.012, 11.449], [-2.013, 8.031, 11.456], [-2.012, 12.004, 11.453], [-6.006, 11.997, 11.451], [1.968, 4.027, 11.455], [-2.016, 4.04, 11.462], [-3.941, 7.976, 13.492], [-3.979, 11.929, 13.461], [-7.955, 11.932, 13.47], [-0.006, 3.945, 13.48], [0.02, 7.96, 13.5], [-1.994, 9.999, 13.493], [-6.002, 9.974, 13.489], [1.975, 1.995, 13.497], [1.989, 5.978, 13.474], [-2.024, 6.033, 13.475], [-1.918, 9.979, 15.394], [-5.962, 9.915, 15.386], [-5.924, 13.886, 15.395], [2.001, 5.848, 15.394], [-1.907, 5.9, 15.402], [-4.085, 9.891, 15.505], [-4.011, 14.088, 15.5], [-0.059, 1.887, 15.535], [-0.031, 6.015, 15.389], [-0.022, 10.17, 15.534], [-1.934, 8.12, 15.542], [-2.19, 11.992, 15.5], [-5.874, 12.004, 15.498], [1.885, 3.995, 15.439], [-2.016, 4.065, 15.461], [3.271, 7.668, 17.831], [3.945, 5.073, 17.692], [-3.425, 14.288, 17.678], [-0.598, 13.606, 17.691], [-0.022, 10.855, 17.688], [0.636, 8.247, 17.841], [5.255, 9.654, 17.902], [5.914, 7.058, 17.782], [-1.405, 16.233, 17.679], [1.346, 15.625, 17.664], [1.981, 12.804, 17.759], [2.634, 10.243, 17.927], [3.756, 9.143, 20.116], [4.435, 6.498, 20.038], [-2.89, 15.786, 19.964], [-0.221, 15.147, 19.964], [0.403, 12.46, 19.992], [1.065, 9.832, 20.069], [1.77, 7.176, 20.092], [6.446, 8.499, 20.056], [-0.9, 17.768, 19.991], [-2.216, 13.163, 19.956], [2.392, 14.467, 19.969], [3.085, 11.829, 20.09], [4.226, 10.679, 22.27], [4.89, 8.024, 22.27], [5.554, 5.37, 22.27], [0.244, 16.653, 22.27], [0.908, 13.998, 22.27], [1.571, 11.343, 22.27], [2.235, 8.688, 22.27], [2.899, 6.033, 22.27], [3.562, 3.378, 22.27], [-1.747, 14.662, 22.27], [-1.084, 12.007, 22.27], [-0.42, 9.352, 22.27], [3.341, 7.582, 24.517], [4.005, 4.927, 24.517], [-3.296, 14.219, 24.517], [-0.641, 13.556, 24.517], [0.023, 10.901, 24.517], [0.686, 8.246, 24.517], [5.332, 9.573, 24.517], [5.996, 6.918, 24.517], [-1.305, 16.21, 24.517], [1.35, 15.547, 24.517], [2.014, 12.892, 24.517], [2.678, 10.237, 24.517]]}, "structure_relaxed_by_DFT": {"cell_angstrom": [[3.982, 3.982, 0.0], [-7.965, 11.947, 0.0], [0.0, 0.0, 30.017]], "elements": ["Ba", "Ba", "Ba", "Ba", "Ba", "O", "O", "O", "O", "O", "Ti", "Ti", "Ti", "Ti", "Ti", "O", "O", "O", "O", "O", "O", "O", "O", "O", "O", "Ba", "Ba", "Ba", "Ba", "Ba", "O", "O", "O", "O", "O", "Ti", "Ti", "Ti", "Ti", "Ti", "O", "O", "O", "O", "O", "O", "O", "O", "O", "O", "Ba", "Ba", "Ba", "Ba", "Ba", "O", "O", "O", "O", "O", "Ti", "Ti", "Ti", "Ti", "Ti", "O", "O", "O", "O", "O", "O", "O", "O", "O", "O", "Pd", "Pd", "Pd", "Pd", "Pd", "Pd", "Pd", "Pd", "Pd", "Pd", "Pd", "Pd", "Pd", "Pd", "Pd", "Pd", "Pd", "Pd", "Pd", "Pd", "Pd", "Pd", "Pd", "Pd", "Pd", "Pd", "Pd", "Pd", "Pd", "Pd", "Pd", "Pd", "Pd", "Pd", "Pd", "Pd", "Pd", "Pd", "Pd", "Pd", "Pd", "Pd", "Pd", "Pd", "Pd", "Pd", "Pd", "Pd"], "positions_angstrom": [[-3.976, 7.972, 5.522], [-3.976, 11.954, 5.522], [0.006, 0.007, 5.522], [0.006, 3.989, 5.522], [0.006, 7.972, 5.522], [-1.995, 9.952, 5.5], [-5.978, 9.952, 5.5], [1.987, 1.987, 5.5], [1.987, 5.97, 5.5], [-1.995, 5.97, 5.5], [-1.978, 9.97, 7.386], [-5.96, 9.97, 7.386], [2.004, 2.006, 7.386], [2.004, 5.988, 7.386], [-1.978, 5.988, 7.386], [-3.99, 9.952, 7.413], [-3.99, 13.934, 7.413], [-0.008, 1.987, 7.413], [-0.008, 5.969, 7.413], [-0.008, 9.952, 7.413], [-1.995, 7.957, 7.413], [-1.995, 11.939, 7.413], [-5.978, 11.939, 7.413], [1.987, 3.974, 7.413], [-1.995, 3.974, 7.413], [-3.982, 7.965, 9.457], [-3.982, 11.947, 9.457], [0.0, 0.0, 9.457], [0.0, 3.982, 9.457], [0.0, 7.965, 9.457], [-1.991, 9.956, 9.457], [-5.974, 9.956, 9.457], [1.991, 1.991, 9.457], [1.991, 5.974, 9.457], [-1.991, 5.974, 9.457], [-1.923, 9.9, 11.408], [-5.914, 9.896, 11.404], [2.046, 1.932, 11.404], [2.048, 5.916, 11.417], [-1.928, 5.92, 11.419], [-4.034, 9.991, 11.449], [-4.035, 13.962, 11.444], [-0.045, 2.019, 11.443], [-0.047, 6.007, 11.455], [-4.033, 6.009, 11.446], [-2.018, 8.023, 11.449], [-2.018, 12.0, 11.444], [-6.007, 11.995, 11.443], [1.964, 4.031, 11.451], [-2.018, 4.038, 11.451], [-3.959, 7.979, 13.501], [-3.987, 11.938, 13.471], [-7.962, 11.939, 13.48], [-0.002, 3.963, 13.487], [0.018, 7.978, 13.513], [-2.012, 9.997, 13.462], [-6.004, 9.975, 13.459], [1.978, 2.003, 13.462], [1.985, 6.005, 13.449], [-2.027, 6.025, 13.456], [-1.944, 9.97, 15.372], [-5.973, 9.93, 15.37], [-5.953, 13.899, 15.378], [2.011, 5.888, 15.377], [-1.91, 5.94, 15.384], [-4.077, 9.915, 15.472], [-4.014, 14.064, 15.469], [-0.035, 1.946, 15.456], [-0.031, 6.013, 15.35], [-0.043, 10.125, 15.479], [-1.971, 8.08, 15.468], [-2.161, 11.989, 15.454], [-5.914, 12.001, 15.448], [1.924, 4.019, 15.392], [-2.021, 4.065, 15.472], [3.233, 7.676, 17.732], [3.904, 5.07, 17.638], [-3.442, 14.294, 17.622], [-0.627, 13.62, 17.647], [-0.039, 10.884, 17.618], [0.613, 8.272, 17.723], [5.217, 9.663, 17.814], [5.881, 7.063, 17.718], [-1.428, 16.254, 17.627], [1.324, 15.627, 17.6], [1.962, 12.838, 17.716], [2.614, 10.264, 17.851], [3.757, 9.13, 20.035], [4.429, 6.497, 19.964], [-2.889, 15.776, 19.908], [-0.213, 15.139, 19.907], [0.411, 12.442, 19.938], [1.072, 9.816, 19.991], [1.769, 7.172, 20.006], [6.448, 8.496, 19.979], [-0.9, 17.76, 19.928], [-2.21, 13.152, 19.896], [2.402, 14.454, 19.909], [3.104, 11.82, 20.014], [4.241, 10.663, 22.192], [4.905, 8.008, 22.192], [5.569, 5.353, 22.192], [0.259, 16.636, 22.192], [0.923, 13.982, 22.192], [1.586, 11.327, 22.192], [2.25, 8.672, 22.192], [2.914, 6.017, 22.192], [3.578, 3.362, 22.192], [-1.732, 14.645, 22.192], [-1.068, 11.99, 22.192], [-0.405, 9.335, 22.192], [3.356, 7.565, 24.439], [4.02, 4.91, 24.439], [-3.281, 14.203, 24.439], [-0.626, 13.539, 24.439], [0.038, 10.884, 24.439], [0.702, 8.229, 24.439], [5.348, 9.557, 24.439], [6.011, 6.902, 24.439], [-1.29, 16.194, 24.439], [1.365, 15.53, 24.439], [2.029, 12.875, 24.439], [2.693, 10.22, 24.439]]}, "run_times": ["search of a film's placings with PET-MAD (123 atoms): 119 s on 16 vCPUs (AMD EPYC).", "r²SCAN+rVV10 relaxation of a slab, 5 runs (48 to 123 atoms): 44 to 443 s each on 16 vCPUs (AMD EPYC, Intel Xeon).", "r²SCAN+rVV10 levels of a slab (123 atoms): 201 s on 16 vCPUs (Intel Xeon)."]}